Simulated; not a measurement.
{"material": "Ti₃Cu₄ on AlN(10-10)", "family": "contacts to nitride semiconductors", "design": {"semiconductor": "AlN", "face": "(10-10)", "contact": "Ti3Cu4"}, "name": "Ti₃Cu₄ on AlN(10-10)", "semiconductor": "AlN", "semiconductor_face": "(10-10)", "contact": "Ti3Cu4", "contact_structure": "relaxed from COD 1525233", "contact_space_group": "I4/mmm", "spin": "none, so any magnetic order is left out", "terminating_element": null, "segregated_element": null, "method": "Periodic cells of alternating semiconductor and contact, each with two interfaces and its own orientation of the contact, which takes the strain. The learned potential PET-MAD chose each cell's endings and arrangement. Our DFT code then relaxed all but the semiconductor's middle in r²SCAN (PAW, 480 eV). A barrier joins r²SCAN's Fermi level to the bulk's HSE06 band edges through the electrostatic potential in that middle, with spin–orbit coupling in the valence edge. It and the interface energy are means of the cell's two interfaces. The interface energy is against the bulk semiconductor and the strained contact, whose strain energy is the learned potential's, at the chemical potentials given, which are in the middle of any range that is left free, and against the pure element for any added atoms. That with no reservoir has each cell at the potentials that favour it least, of those that the two crystals allow. A relaxation has settled once its forces are under 0.12 eV/Å and the next step promises under 0.03 eV, or once they are under 0.35 eV/Å and two steps have gained under 0.03 eV.", "check_against_measurements": {"summary": "This method failed its comparison with measurements on such contacts. Against published electron barriers of 13 contacts on GaN and AlN, it was 1.16 eV off (root mean square), though studies of n-type and p-type layers differ by more than that among themselves. Within one study, the difference between two contacts was 1.00 eV off, which is worse than the 0.42 eV of predicting none. AlGaN₂, BN, most compounds and interface energies are unchecked. That comparison came before the search was made to favour stoichiometric faces, and a rerun of most of its cases was still worse than predicting none. The calculated gaps of GaN and AlN are 3.15 and 5.61 eV, against a measured 3.43 (Liu et al., MRS Proceedings) and 6.02 (Physical Review B 82, 075208, 2010). So these values are this method's, and aren't known to be a real contact's.", "properties": {}}, "notes": ["every interface is clean and at 0 K; the search lets the outer 3 to 4 Å of each crystal mix, which for a reactive metal can take up most or all of the contact, as that may be only 11 Å thick", "the search is short and can miss the lowest arrangement, and the barriers have no image lowering or band bending", "the k-mesh is shifted to leave out the zone's centre, so states at a band's very edge aren't sampled; a negative barrier means that the Fermi level lies in the band, and its size is rough", "VASP supplied the band edges' small steps from the k-mesh to the true extrema, and the spin–orbit shift", "in choosing the cells, any more or less N than a stoichiometric face has was priced at whichever end of the semiconductor's range of chemical potentials favours it least"], "caution": "Some of these results are doubtful; see the notes after them.", "electron_barrier_eV": 2.37, "hole_barrier_eV": 3.24, "hse06_band_gap_eV": 5.61, "interface_energy_J_per_m2": 1.92, "interface_energy_with_no_reservoir_J_per_m2": 2.03, "values_are": "means over the cells", "cells_without_a_result": 0, "barrier_standard_error_eV": 0.27, "barrier_standard_error_is": "from the 0.27 eV by which such a contact's cells usually scatter", "chemical_potentials_against_the_elements_eV": {"Al": -1.63, "N": -1.63, "Ti": -0.16, "Cu": -0.12}, "cells": [{"contact_face": "(001)", "contact_strains_percent": [6.4, -0.4], "area_angstrom2": 61.8, "formula": "Al68Cu48N68Ti41", "electron_barrier_eV": 2.37, "hole_barrier_eV": 3.24, "interface_energy_J_per_m2": 1.92, "rough_electron_barriers_at_the_semiconductors_upper_and_lower_faces_from_the_field_in_its_middle_eV": [2.58, 2.15], "k_mesh": [4, 4, 1], "largest_force_eV_per_angstrom": 0.085, "relaxation_settled": true, "thickest_mixed_layer_angstrom": 2.6, "contact_atoms": 89, "contact_atoms_over_3.6_angstrom_from_the_semiconductors": 61, "structure_from_the_learned_potential": {"lattice_angstrom": [[6.212, 0.0, 0.0], [0.0, 9.947, 0.0], [3.06, 4.726, 44.07]], "species": ["Cu", "Cu", "Cu", "Cu", "Cu", "Cu", "Cu", "Cu", "Cu", "Al", "Cu", "Ti", "Cu", "Cu", "Ti", "Ti", "Ti", "Ti", "N", "Al", "Al", "N", "Al", "N", "N", "Al", "N", "Al", "N", "N", "N", "Al", "Al", "N", "N", "Al", "Al", "Al", "Al", "N", "N", "N", "N", "N", "N", "Al", "Al", "Al", "Al", "Al", "N", "Al", "N", "Al", "N", "Al", "N", "Al", "N", "Al", "N", "Al", "N", "Al", "N", "Al", "N", "Al", "N", "Al", "N", "Al", "N", "Al", "N", "Al", "N", "Al", "N", "Al", "N", "Al", "N", "Al", "N", "Al", "N", "Al", "N", "Al", "N", "Al", "N", "Al", "N", "Al", "N", "Al", "N", "Al", "N", "Al", "N", "Al", "N", "Al", "N", "Al", "N", "Al", "N", "Al", "N", "Al", "N", "Al", "N", "Al", "N", "Al", "N", "Al", "N", "Al", "N", "Al", "N", "Al", "N", "Al", "Al", "N", "N", "Al", "Al", "N", "N", "N", "N", "Al", "Al", "N", "N", "Al", "Al", "Al", "Al", "N", "N", "Al", "Al", "N", "N", "Ti", "Ti", "Ti", "Ti", "Ti", "Ti", "Cu", "Cu", "Cu", "Cu", "Cu", "Cu", "Cu", "Cu", "Cu", "Cu", "Cu", "Cu", "Ti", "Ti", "Ti", "Ti", "Ti", "Ti", "Ti", "Ti", "Ti", "Ti", "Ti", "Ti", "Cu", "Cu", "Cu", "Cu", "Cu", "Cu", "Cu", "Cu", "Cu", "Cu", "Cu", "Cu", "Ti", "Ti", "Ti", "Ti", "Ti", "Ti", "Cu", "Cu", "Cu", "Cu", "Cu", "Cu", "Cu", "Cu", "Cu", "Cu", "Cu", "Cu", "Ti", "Ti", "Ti", "Ti", "Ti", "Ti", "Ti", "Ti", "Ti", "Ti", "Ti", "Ti"], "cartesian_positions_angstrom": [[1.629, 5.976, -15.622], [4.665, 6.026, -15.616], [4.659, 9.009, -15.523], [1.41, 2.629, -15.506], [4.884, 2.417, -15.482], [1.663, 8.906, -15.386], [3.273, 4.037, -14.476], [6.182, 4.419, -14.307], [2.899, 1.092, -14.213], [0.536, 0.695, -14.049], [4.673, 9.928, -13.356], [6.168, 7.674, -13.311], [1.822, 5.627, -13.308], [4.415, 5.695, -13.275], [3.115, 7.864, -13.258], [4.868, 2.631, -12.925], [1.689, 2.946, -12.866], [0.009, 5.062, -11.372], [0.008, 8.007, -11.324], [3.142, 0.109, -11.316], [6.179, 9.96, -11.308], [3.083, 8.128, -11.288], [3.106, 4.971, -11.273], [0.017, 3.088, -11.256], [3.104, 3.035, -11.24], [4.637, 7.479, -10.4], [1.541, 0.597, -10.389], [1.563, 7.483, -10.378], [4.675, 0.622, -10.304], [4.64, 5.562, -10.294], [1.573, 5.572, -10.282], [4.656, 2.501, -10.221], [1.552, 2.468, -10.222], [4.656, 8.044, -8.592], [1.551, 8.051, -8.582], [1.551, 9.938, -8.537], [4.661, 9.936, -8.509], [4.658, 4.994, -8.474], [1.553, 4.987, -8.474], [1.552, 3.083, -8.495], [4.659, 3.096, -8.489], [3.101, 0.592, -7.646], [0.005, 0.592, -7.641], [6.212, 5.578, -7.618], [3.104, 5.576, -7.615], [6.21, 7.472, -7.642], [3.104, 7.471, -7.64], [3.106, 2.485, -7.587], [6.211, 2.485, -7.586], [3.104, 0.009, -5.82], [3.106, 8.06, -5.855], [3.106, 4.99, -5.808], [3.106, 3.09, -5.83], [6.214, 0.008, -5.819], [6.211, 8.059, -5.855], [6.212, 4.991, -5.809], [6.212, 3.09, -5.829], [1.553, 7.475, -4.931], [1.553, 5.576, -4.931], [1.553, 2.501, -4.931], [1.553, 0.602, -4.931], [4.659, 7.475, -4.931], [4.659, 5.576, -4.931], [4.659, 2.501, -4.931], [4.659, 0.602, -4.931], [4.659, 0.014, -3.138], [4.659, 8.062, -3.138], [4.659, 4.988, -3.138], [4.659, 3.089, -3.138], [1.553, 0.014, -3.138], [1.553, 8.062, -3.138], [1.553, 4.988, -3.138], [1.553, 3.089, -3.138], [3.106, 7.475, -2.242], [3.106, 5.576, -2.242], [3.106, 2.501, -2.242], [3.106, 0.602, -2.242], [6.212, 7.475, -2.242], [6.212, 5.576, -2.242], [6.212, 2.501, -2.242], [6.212, 0.602, -2.242], [6.212, 0.014, -0.448], [6.212, 8.062, -0.448], [6.212, 4.988, -0.448], [6.212, 3.089, -0.448], [3.106, 0.014, -0.448], [3.106, 8.062, -0.448], [3.106, 4.988, -0.448], [3.106, 3.089, -0.448], [4.659, 7.475, 0.448], [4.659, 5.576, 0.448], [4.659, 2.501, 0.448], [4.659, 0.602, 0.448], [1.553, 7.475, 0.448], [1.553, 5.576, 0.448], [1.553, 2.501, 0.448], [1.553, 0.602, 0.448], [1.553, 0.014, 2.242], [1.553, 8.062, 2.242], [1.553, 4.988, 2.242], [1.553, 3.089, 2.242], [4.659, 0.014, 2.242], [4.659, 8.062, 2.242], [4.659, 4.988, 2.242], [4.659, 3.089, 2.242], [6.212, 7.475, 3.138], [6.212, 5.576, 3.138], [6.212, 2.501, 3.138], [6.212, 0.602, 3.138], [3.106, 7.475, 3.138], [3.106, 5.576, 3.138], [3.106, 2.501, 3.138], [3.106, 0.602, 3.138], [3.106, 0.014, 4.931], [3.106, 8.062, 4.931], [3.106, 4.988, 4.931], [3.106, 3.089, 4.931], [6.212, 0.014, 4.931], [6.212, 8.062, 4.931], [6.212, 4.988, 4.931], [6.212, 3.089, 4.931], [1.553, 7.474, 5.792], [1.553, 5.571, 5.818], [1.553, 2.497, 5.837], [1.553, 0.606, 5.854], [4.659, 7.473, 5.792], [4.659, 5.571, 5.818], [4.659, 2.497, 5.837], [4.659, 0.606, 5.854], [1.553, 4.945, 7.586], [4.659, 4.945, 7.587], [4.66, 8.102, 7.586], [1.554, 8.103, 7.586], [1.554, 0.053, 7.649], [4.66, 0.053, 7.649], [4.66, 3.049, 7.681], [1.554, 3.049, 7.681], [0.0, 5.591, 8.392], [3.106, 5.591, 8.392], [0.002, 7.448, 8.373], [3.107, 7.448, 8.373], [3.106, 0.589, 8.623], [0.0, 0.589, 8.623], [3.108, 2.535, 8.639], [0.001, 2.535, 8.639], [0.005, 5.493, 10.273], [3.105, 5.493, 10.273], [0.002, 7.662, 10.258], [3.108, 7.662, 10.258], [3.11, 9.65, 10.326], [0.003, 9.65, 10.326], [3.107, 3.45, 10.356], [6.21, 3.45, 10.356], [1.552, 3.609, 11.529], [4.658, 3.622, 11.531], [4.659, 7.523, 11.532], [1.553, 7.532, 11.535], [4.665, 0.643, 12.337], [1.559, 0.631, 12.344], [0.01, 5.606, 12.976], [3.094, 5.606, 12.976], [3.121, 8.823, 13.339], [6.201, 8.823, 13.339], [3.109, 2.366, 13.389], [0.003, 2.366, 13.389], [4.658, 7.123, 14.38], [1.551, 7.142, 14.382], [4.658, 4.067, 14.387], [1.552, 4.059, 14.392], [4.656, 0.61, 14.753], [1.55, 0.606, 14.757], [6.207, 8.816, 15.913], [6.211, 5.588, 15.828], [6.209, 2.354, 15.936], [3.104, 8.815, 15.913], [3.102, 5.588, 15.828], [3.103, 2.354, 15.936], [4.656, 0.609, 17.587], [4.656, 7.203, 17.569], [4.656, 3.978, 17.578], [1.551, 0.609, 17.587], [1.55, 7.205, 17.569], [1.55, 3.978, 17.578], [6.21, 8.883, 18.943], [6.21, 5.596, 18.967], [6.21, 2.291, 18.94], [3.104, 8.883, 18.942], [3.104, 5.596, 18.966], [3.104, 2.292, 18.942], [4.654, 0.613, 20.205], [4.653, 7.246, 20.216], [4.655, 3.939, 20.214], [1.548, 0.613, 20.204], [1.55, 7.246, 20.216], [1.547, 3.939, 20.215], [3.099, 2.276, 21.532], [3.099, 8.906, 21.535], [3.1, 5.592, 21.545], [6.205, 2.275, 21.528], [6.206, 8.902, 21.536], [6.205, 5.596, 21.547], [4.657, 0.613, 22.852], [4.645, 7.252, 22.868], [4.657, 3.936, 22.854], [1.544, 0.615, 22.85], [1.554, 7.246, 22.868], [1.544, 3.94, 22.858], [3.099, 2.29, 24.112], [3.091, 8.898, 24.127], [3.105, 5.59, 24.13], [6.207, 2.289, 24.111], [6.207, 8.882, 24.128], [6.198, 5.608, 24.128], [4.651, 0.623, 25.466], [4.636, 7.236, 25.523], [4.66, 3.938, 25.484], [1.541, 0.63, 25.464], [1.547, 7.218, 25.52], [1.544, 3.947, 25.493], [3.114, 2.284, 27.159], [3.064, 8.976, 27.159], [3.112, 5.497, 27.186], [6.209, 2.3, 27.129], [6.205, 8.897, 27.131], [6.186, 5.593, 27.236]]}, "structure_relaxed_in_r2scan": {"lattice_angstrom": [[6.212, 0.0, 0.0], [0.0, 9.947, 0.0], [3.047, 4.705, 44.057]], "species": ["Cu", "Cu", "Cu", "Cu", "Cu", "Cu", "Cu", "Cu", "Cu", "Al", "Cu", "Ti", "Cu", "Cu", "Ti", "Ti", "Ti", "Ti", "N", "Al", "Al", "N", "Al", "N", "N", "Al", "N", "Al", "N", "N", "N", "Al", "Al", "N", "N", "Al", "Al", "Al", "Al", "N", "N", "N", "N", "N", "N", "Al", "Al", "Al", "Al", "Al", "N", "Al", "N", "Al", "N", "Al", "N", "Al", "N", "Al", "N", "Al", "N", "Al", "N", "Al", "N", "Al", "N", "Al", "N", "Al", "N", "Al", "N", "Al", "N", "Al", "N", "Al", "N", "Al", "N", "Al", "N", "Al", "N", "Al", "N", "Al", "N", "Al", "N", "Al", "N", "Al", "N", "Al", "N", "Al", "N", "Al", "N", "Al", "N", "Al", "N", "Al", "N", "Al", "N", "Al", "N", "Al", "N", "Al", "N", "Al", "N", "Al", "N", "Al", "N", "Al", "N", "Al", "N", "Al", "N", "Al", "Al", "N", "N", "Al", "Al", "N", "N", "N", "N", "Al", "Al", "N", "N", "Al", "Al", "Al", "Al", "N", "N", "Al", "Al", "N", "N", "Ti", "Ti", "Ti", "Ti", "Ti", "Ti", "Cu", "Cu", "Cu", "Cu", "Cu", "Cu", "Cu", "Cu", "Cu", "Cu", "Cu", "Cu", "Ti", "Ti", "Ti", "Ti", "Ti", "Ti", "Ti", "Ti", "Ti", "Ti", "Ti", "Ti", "Cu", "Cu", "Cu", "Cu", "Cu", "Cu", "Cu", "Cu", "Cu", "Cu", "Cu", "Cu", "Ti", "Ti", "Ti", "Ti", "Ti", "Ti", "Cu", "Cu", "Cu", "Cu", "Cu", "Cu", "Cu", "Cu", "Cu", "Cu", "Cu", "Cu", "Ti", "Ti", "Ti", "Ti", "Ti", "Ti", "Ti", "Ti", "Ti", "Ti", "Ti", "Ti"], "cartesian_positions_angstrom": [[1.68, 5.9, -15.621], [4.646, 5.935, -15.63], [4.699, 9.155, -15.506], [1.487, 2.664, -15.503], [4.867, 2.402, -15.484], [1.664, 8.96, -15.354], [3.337, 4.044, -14.451], [6.184, 4.454, -14.288], [2.912, 1.07, -14.169], [0.543, 0.765, -14.061], [4.721, 9.97, -13.307], [6.186, 7.727, -13.263], [1.856, 5.676, -13.32], [4.42, 5.804, -13.29], [3.106, 7.938, -13.239], [4.927, 2.677, -12.931], [1.68, 3.004, -12.878], [0.036, 5.093, -11.435], [0.013, 8.029, -11.287], [3.15, 0.129, -11.308], [6.177, 9.978, -11.293], [3.086, 8.153, -11.272], [3.104, 4.981, -11.293], [0.008, 3.1, -11.222], [3.098, 3.047, -11.205], [4.634, 7.472, -10.416], [1.542, 0.609, -10.368], [1.572, 7.486, -10.385], [4.675, 0.637, -10.276], [4.631, 5.571, -10.305], [1.582, 5.591, -10.279], [4.652, 2.52, -10.23], [1.546, 2.487, -10.233], [4.656, 8.047, -8.579], [1.552, 8.059, -8.567], [1.552, 9.948, -8.554], [4.658, 9.941, -8.519], [4.657, 5.004, -8.512], [1.55, 4.996, -8.504], [1.548, 3.092, -8.484], [4.657, 3.106, -8.477], [3.1, 0.597, -7.633], [0.005, 0.595, -7.63], [6.21, 5.581, -7.618], [3.103, 5.579, -7.613], [6.21, 7.476, -7.654], [3.104, 7.474, -7.651], [3.104, 2.495, -7.598], [6.208, 2.493, -7.596], [3.103, 0.01, -5.832], [3.106, 8.06, -5.846], [3.106, 4.992, -5.824], [3.105, 3.091, -5.821], [6.214, 0.008, -5.831], [6.211, 8.059, -5.846], [6.211, 4.993, -5.826], [6.212, 3.092, -5.82], [1.553, 7.475, -4.931], [1.553, 5.576, -4.931], [1.553, 2.501, -4.931], [1.553, 0.602, -4.931], [4.659, 7.475, -4.931], [4.659, 5.576, -4.931], [4.659, 2.501, -4.931], [4.659, 0.602, -4.931], [4.659, 0.014, -3.138], [4.659, 8.062, -3.138], [4.659, 4.988, -3.138], [4.659, 3.089, -3.138], [1.553, 0.014, -3.138], [1.553, 8.062, -3.138], [1.553, 4.988, -3.138], [1.553, 3.089, -3.138], [3.106, 7.475, -2.242], [3.106, 5.576, -2.242], [3.106, 2.501, -2.242], [3.106, 0.602, -2.242], [6.212, 7.475, -2.242], [6.212, 5.576, -2.242], [6.212, 2.501, -2.242], [6.212, 0.602, -2.242], [6.212, 0.014, -0.448], [6.212, 8.062, -0.448], [6.212, 4.988, -0.448], [6.212, 3.089, -0.448], [3.106, 0.014, -0.448], [3.106, 8.062, -0.448], [3.106, 4.988, -0.448], [3.106, 3.089, -0.448], [4.659, 7.475, 0.448], [4.659, 5.576, 0.448], [4.659, 2.501, 0.448], [4.659, 0.602, 0.448], [1.553, 7.475, 0.448], [1.553, 5.576, 0.448], [1.553, 2.501, 0.448], [1.553, 0.602, 0.448], [1.553, 0.014, 2.242], [1.553, 8.062, 2.242], [1.553, 4.988, 2.242], [1.553, 3.089, 2.242], [4.659, 0.014, 2.242], [4.659, 8.062, 2.242], [4.659, 4.988, 2.242], [4.659, 3.089, 2.242], [6.212, 7.475, 3.138], [6.212, 5.576, 3.138], [6.212, 2.501, 3.138], [6.212, 0.602, 3.138], [3.106, 7.475, 3.138], [3.106, 5.576, 3.138], [3.106, 2.501, 3.138], [3.106, 0.602, 3.138], [3.106, 0.014, 4.931], [3.106, 8.062, 4.931], [3.106, 4.988, 4.931], [3.106, 3.089, 4.931], [6.212, 0.014, 4.931], [6.212, 8.062, 4.931], [6.212, 4.988, 4.931], [6.212, 3.089, 4.931], [1.553, 7.475, 5.808], [1.553, 5.574, 5.814], [1.553, 2.501, 5.851], [1.553, 0.609, 5.838], [4.659, 7.475, 5.808], [4.659, 5.574, 5.814], [4.659, 2.501, 5.851], [4.659, 0.609, 5.838], [1.553, 4.954, 7.601], [4.659, 4.954, 7.601], [4.658, 8.111, 7.582], [1.553, 8.111, 7.582], [1.553, 0.06, 7.65], [4.658, 0.06, 7.65], [4.658, 3.061, 7.671], [1.553, 3.061, 7.671], [-0.0, 5.608, 8.404], [3.106, 5.608, 8.404], [-0.0, 7.465, 8.388], [3.106, 7.465, 8.388], [3.106, 0.599, 8.597], [-0.0, 0.599, 8.597], [3.106, 2.533, 8.642], [-0.0, 2.534, 8.642], [0.001, 5.459, 10.284], [3.104, 5.459, 10.284], [-0.001, 7.719, 10.244], [3.106, 7.718, 10.244], [3.105, 9.721, 10.333], [-0.001, 9.722, 10.333], [3.105, 3.452, 10.336], [6.211, 3.452, 10.336], [1.552, 3.58, 11.54], [4.658, 3.587, 11.541], [4.658, 7.556, 11.504], [1.552, 7.557, 11.504], [4.658, 0.54, 12.378], [1.553, 0.529, 12.38], [-0.0, 5.598, 12.961], [3.103, 5.597, 12.961], [3.112, 8.784, 13.38], [6.204, 8.785, 13.38], [3.101, 2.296, 13.375], [0.002, 2.295, 13.375], [4.657, 7.111, 14.402], [1.551, 7.118, 14.4], [4.658, 4.007, 14.372], [1.55, 4.008, 14.372], [4.655, 0.574, 14.797], [1.551, 0.572, 14.798], [6.209, 8.763, 15.948], [6.21, 5.551, 15.825], [6.209, 2.354, 15.931], [3.104, 8.763, 15.948], [3.103, 5.551, 15.824], [3.103, 2.355, 15.931], [4.656, 0.587, 17.599], [4.656, 7.154, 17.583], [4.657, 3.955, 17.581], [1.55, 0.586, 17.598], [1.55, 7.156, 17.582], [1.55, 3.956, 17.583], [6.208, 8.858, 18.947], [6.209, 5.563, 18.99], [6.209, 2.262, 18.946], [3.104, 8.86, 18.947], [3.103, 5.56, 18.989], [3.102, 2.263, 18.948], [4.657, 0.587, 20.212], [4.653, 7.226, 20.224], [4.657, 3.906, 20.219], [1.548, 0.587, 20.209], [1.553, 7.225, 20.224], [1.547, 3.906, 20.222], [3.102, 2.253, 21.536], [3.102, 8.88, 21.544], [3.104, 5.563, 21.557], [6.209, 2.253, 21.536], [6.21, 8.876, 21.544], [6.207, 5.57, 21.559], [4.66, 0.59, 22.868], [4.646, 7.235, 22.878], [4.66, 3.905, 22.865], [1.545, 0.594, 22.861], [1.557, 7.22, 22.879], [1.544, 3.915, 22.872], [3.103, 2.267, 24.115], [3.089, 8.889, 24.134], [3.117, 5.554, 24.133], [6.211, 2.267, 24.118], [6.217, 8.873, 24.133], [6.194, 5.573, 24.132], [4.656, 0.616, 25.493], [4.643, 7.22, 25.513], [4.665, 3.901, 25.501], [1.548, 0.631, 25.483], [1.557, 7.187, 25.513], [1.551, 3.922, 25.515], [3.113, 2.269, 27.205], [3.071, 8.937, 27.148], [3.129, 5.495, 27.168], [6.22, 2.309, 27.181], [6.218, 8.868, 27.113], [6.176, 5.564, 27.226]]}}], "notes_on_the_results": {"notes": ["in its cell the two crystals have mixed, so the interface isn't abrupt: the barrier there is that of the mixed layer found, and not of the contact's own crystal and face, and the interface energy includes the heat of that reaction, as far as this thin cell and short search let it go", "the search could add or remove atoms at the chemical potentials given, as if from a reservoir, and the interface energy includes what that gained; had the two crystals been their only source, with pure elements left over, the same cells would give 2.03 J/m², or less if those elements reacted in turn"]}, "run_times": ["structure search with the learned potential PET-MAD (225 atoms): 1,684 s on 16 vCPUs (AMD EPYC).", "r²SCAN relaxation in our DFT code (225 atoms): 480 s on 16 vCPUs (AMD EPYC).", "r²SCAN single point in our DFT code (225 atoms): 4,542 s on 16 vCPUs (AMD EPYC)."]}